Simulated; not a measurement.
{"formula": "CuZr6N4", "space_group": "Cmcm", "property": "plasma frequency and Fermi velocity", "method": {"name": "r²SCAN", "program": "The DFT code and BoltzTraP2 26.3.1", "known_error": "In our tests on 28 metals, its plasma frequencies missed the measured ones by 13% in the median and were mostly too high, most of all in the magnets Fe and FeSn, at 1.7 and 2.6 times the measured."}, "notes": ["BoltzTraP2 interpolated the bands from 2244 irreducible k-points. The sums over the Fermi surface are at 300 K, without spin–orbit coupling. The plasma frequency is Drude's, unscreened. All electrons are taken to have one mean free path λ, which isn't calculated. Correlations that make electrons heavier are left out."], "structure": {"cell": {"a": 3.303, "b": 10.992, "c": 17.091}, "sites": [["Cu", "4c", 0, 0.1553, 0.25], ["Zr", "4a", 0, 0, 0], ["Zr", "4c", 0, 0.8432, 0.25], ["Zr", "8f", 0, 0.2756, 0.0794], ["Zr", "8f", 0, 0.4632, 0.6523], ["N", "8f", 0, 0.0946, 0.6212], ["N", "8f", 0, 0.3626, 0.5396]], "relaxed_in": "r²SCAN", "starting_structure": "a calculated one from the Alexandria database"}, "values": {"plasma_frequency_eV": 2.88, "rms_fermi_velocity_1e5_m_per_s": 3.72, "resistivity_times_mean_free_path_1e-16_ohm_m2": 23.8, "lowest_plasma_frequency_eV": 2.69, "highest_plasma_frequency_eV": 3.02, "resistivity_times_mean_free_path_along_best_axis_1e-16_ohm_m2": 23.0, "resistivity_times_mean_free_path_along_worst_axis_1e-16_ohm_m2": 25.4}, "ground_state": {"method": "r²SCAN", "program": "dft", "energy_above_hull_meV_per_atom": 5, "magnetic_order": "none"}, "notes_on_the_results": {"notes": ["The plasma frequency is 3.02 eV along a, 2.92 along b and 2.69 along c, with a root mean square of 2.88. On their own k-mesh, these sums have 0.32 states per eV and atom at the Fermi level.", "The resistivity times λ is 23.0 × 10⁻¹⁶ Ω m² along a, 23.1 along b and 25.4 along c, with a harmonic mean of 23.8."]}, "run_times": {"this_property": ["r²SCAN single point with band energies, 11 runs (22 atoms, 160 k-points): from 17 s (bands at 72 k-points) to 1.9 min (bands at 840 k-points) on 16 vCPUs, summing to 11 min.", "BoltzTraP2, band interpolation and Boltzmann transport, 5 runs (22 atoms, 10 bands): from 3 s (72 irreducible k-points) to 33 s (2,244 irreducible k-points) on 4 vCPUs (AMD EPYC), summing to 48 s.", "Together these used 3.0 vCPU-hours."]}}